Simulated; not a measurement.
{"formula": "Li4TaNb3O12", "space_group": "R3", "property": "relaxed structure and formation energy", "method": {"name": "r²SCAN", "program": "dft", "known_error": "On oxides and halides in our tests, it missed measured formation enthalpies by 0.07 eV per atom and volumes by 1% on average. Its competing phases and elements may have used one too. Put on one zero, their energies agreed within 0.13 meV per atom in nine of ten, but about one magnetic run in fifty ended in another state."}, "notes": ["A learned potential took the relaxation's first steps, and DFT finished it. No distortion of lower symmetry was looked for, except any that an order of spins or orbitals brings, so the crystal may be unstable against one.", "The values with spin–orbit coupling rest on a further run, with no atom moved. All the others leave it out.", "The hull is built from a list of measured and predicted phases of these elements, in the same method. Most of those were relaxed by a learned potential and then loosely by DFT, which in a few left the potential's cell as it was.", "In our tests the cohesive energies of 22 transition metals missed by 0.4 eV per atom on average, and a compound carries its elements' errors in proportion.", "A label such as Li1 counts that element's sites, in the structure's order.", "The formation energy is relative to bcc Li, bcc Ta, bcc Nb and O₂ molecules.", "Our list of phases has no other structure of this formula, so none was compared.", "In a wide-gap oxide of Ti, V, Nb, Ta, Mo or W, the gap in r²SCAN is typically 0 to 15% below the measured edge of absorption, by our tests."], "caution": "Some of these results are doubtful; see the notes after them.", "structure": {"cell": {"a": 5.137, "c": 27.725}, "sites": [["Li", "3a", 0, 0, 0], ["Li", "3a", 0, 0, 0.248], ["Li", "3a", 0, 0, 0.4984], ["Li", "3a", 0, 0, 0.7486], ["Ta", "3a", 0, 0, 0.3573], ["Nb", "3a", 0, 0, 0.1076], ["Nb", "3a", 0, 0, 0.6077], ["Nb", "3a", 0, 0, 0.8577], ["O", "9b", 0.0099, 0.3783, 0.4732], ["O", "9b", 0.0105, 0.6318, 0.723], ["O", "9b", 0.0101, 0.6316, 0.2232], ["O", "9b", 0.0108, 0.3799, 0.9732]], "relaxed_in": "r²SCAN", "before_relaxation": {"source": "an ordered model of a disordered alloy, made by putting other elements into a structure from the Materials Project or the Crystallography Open Database and relaxing it with the learned potential PET-OMat", "space_group": "R3", "cell": {"a": 5.201, "c": 28.137}, "sites": [["Li", "3a", 0, 0, 0], ["Li", "3a", 0, 0, 0.2471], ["Li", "3a", 0, 0, 0.4975], ["Li", "3a", 0, 0, 0.7474], ["Ta", "3a", 0, 0, 0.3574], ["Nb", "3a", 0, 0, 0.1078], ["Nb", "3a", 0, 0, 0.6082], ["Nb", "3a", 0, 0, 0.858], ["O", "9b", 0.0094, 0.3769, 0.4735], ["O", "9b", 0.0086, 0.6306, 0.7231], ["O", "9b", 0.0097, 0.6325, 0.2237], ["O", "9b", 0.0114, 0.3805, 0.9739]]}}, "values": {"formation_energy_eV_per_atom": -2.833, "energy_above_hull_meV_per_atom": 1, "cohesive_energy_eV_per_atom": 6.22, "band_gap_eV": 4.0, "density_g_per_cm3": 5.34, "volume_Å3_per_atom": 10.56, "magnetic_order": "none", "formation_energy_with_spin_orbit_eV_per_atom": -2.832, "band_gap_with_spin_orbit_eV": 3.95, "dimensions_of_bonding": 3, "is_polar": true, "nearest_neighbours_Å": {"Nb–O": 1.88, "Ta–O": 1.89, "Li–O": 2.04}, "neighbours": {"Li1, Li2, Li3 and Li4": "6 O at 2.04 to 2.26 Å [LiO₆ octahedron, uneven bonds, angles 74 to 109°]", "Ta": "6 O (3 at 1.89 and 3 at 2.11 Å) [TaO₆ octahedron, uneven bonds, angles 80 to 99°]", "Nb1, Nb2 and Nb3": "6 O (3 at 1.88 to 1.89 and 3 at 2.12 Å) [NbO₆ octahedron, uneven bonds, angles 80 to 99°]", "O1 and O3": "2 Nb (1 at 1.88 to 1.89 and 1 at 2.12 Å) and 2 Li at 2.04 to 2.26 Å", "O2": "1 Ta at 1.89 Å, 2 Li at 2.04 and 2.22 Å and 1 Nb at 2.12 Å", "O4": "1 Nb at 1.89 Å, 2 Li at 2.06 and 2.26 Å and 1 Ta at 2.11 Å"}, "shortest_distances_of_other_pairs_Å": {"Li–Nb": 2.98, "Li–Ta": 3.03, "Li–Li": 3.73, "Ta–Nb": 3.75, "Nb–Nb": 3.76}, "lowest_mixture_of_other_formulas": [{"formula": "LiNbO3", "space_group": "R3c", "share_of_atoms": 0.75, "formation_energy_eV_per_atom": -2.797, "structure_is_from": "the Materials Project"}, {"formula": "LiTaO3", "space_group": "R3c", "share_of_atoms": 0.25, "formation_energy_eV_per_atom": -2.946, "structure_is_from": "the Materials Project"}], "energy_above_that_mixture_meV_per_atom": 1}, "measured": ["Measured on LiNb0.75Ta0.25O3 (alloy, R3c): band gap 4.1 eV (diffuse reflectance)."], "notes_on_the_results": {"notes": ["Through its 6 O, each Li shares faces with 0 to 1 Ta and 0 to 1 Nb, edges with 0 to 3 Ta and 0 to 3 Nb, and corners with 6 Li (Li–O–Li 122 to 123°), 0 to 3 Ta and 0 to 3 Nb. Through its 6 O, Ta shares a face with 1 Li, edges with 3 Li, and corners with 3 Li and 6 Nb. Through their 6 O, Nb1 and Nb2 each share a face with 1 Li, edges with 3 Li, and corners with 3 Li, 3 Ta and 3 Nb (Nb–O–Nb 139°). Through its 6 O, Nb3 shares a face with 1 Li, edges with 3 Li, and corners with 3 Li and 6 Nb (Nb–O–Nb 139°).", "No moments survive from a start with parallel spins.", "Whether the band gap is direct is left open, since the calculated cell is nearly 2 copies of a smaller one, whose bands it folds together."]}, "run_times": {"relaxation_and_ground_state": ["The learned potential PET-MAD, first guess at the structure, which DFT may not use (20 atoms): 11 s on 4 vCPUs (Intel Xeon).", "r²SCAN single point, 3 runs (20 atoms): from 7 s (32 k-points) to 19 s (242 k-points) on 4 vCPUs (AMD EPYC), summing to 34 s.", "r²SCAN relaxation (20 atoms, 49 k-points, 6 steps): 14 s on 4 vCPUs (Intel Xeon 6975P-C).", "r²SCAN single point with band energies (20 atoms, 49 k-points, bands at 47 k-points): 8 s on 16 vCPUs (AMD EPYC).", "r²SCAN single point with band energies, 4 runs (20 atoms, 49 k-points): from 10 s (bands at 7 k-points) to 17 s (bands at 40 k-points) on 4 vCPUs (AMD EPYC), summing to 52 s.", "r²SCAN+SOC single point with band energies (20 atoms, 32 k-points, bands at 13 k-points): 15 s on 16 vCPUs (AMD EPYC).", "Together these used 14 vCPU-minutes."]}}